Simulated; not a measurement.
{"formula": "BiCoSe", "space_group": "P2_13", "property": "band gap under pressure", "method": {"name": "r²SCAN, from cells of slightly less and more volume with the shape and atoms relaxed, at 0 K", "program": "dft", "known_error": "In our tests of r²SCAN on nine mostly stiff crystals without moments, the gap's dE/d ln V was on average 1.0 eV from the measured one and its dE/dP 7 meV per GPa, though a soft crystal's error per GPa can be many times that."}, "notes": ["The slopes leave out spin–orbit coupling, which can change them.", "The remaining notes are on the crystal's structure and ground state.", "Without spin–orbit coupling, the gap in r²SCAN of a compound of Pb, Bi or Po can be far wider than the real one, as it is in PbTe and Bi₂Te₃.", "With spin–orbit coupling a gap in r²SCAN is usually too narrow, so it needn't be nearer the real one than the gap without.", "r²SCAN puts the magnetic metals Cr, Fe and Co too low in energy beside many of their compounds, so this crystal's energy above the hull may be too high."], "caution": "Some of these results are doubtful; see the notes after them.", "values": {"gap_slope_with_pressure_meV_per_GPa": -0.4, "gap_slope_with_log_volume_eV": 0.04, "least_direct_gap_slope_with_log_volume_eV": -0.11, "hydrostatic_bulk_modulus_GPa": 101}, "structure": {"cell": {"a": 6.133}, "sites": [["Bi", "4a", 0.3658, 0.3658, 0.3658], ["Co", "4a", 0.0172, 0.0172, 0.0172], ["Se", "4a", 0.6257, 0.6257, 0.6257]], "relaxed_in": "r²SCAN", "starting_structure": "a calculated one from the Alexandria database"}, "ground_state": {"method": "r²SCAN", "program": "dft", "energy_above_hull_meV_per_atom": 115, "band_gap_eV": 0.39, "band_gap_with_spin_orbit_eV": 0.28, "magnetic_order": "none"}, "notes_on_the_results": {"notes": ["With 1% less and more volume (steps of 0.01 in ln V), and the shape and atoms relaxed, the pressure changes by +1.03 and −0.98 GPa, which is a bulk modulus of 101 GPa.", "The r²SCAN gap changes by 0 meV when squeezed and by +1 meV when stretched, so dE/d ln V is 0.04 eV and dE/dP is −0.4 meV per GPa.", "The least direct gap changes by +2 meV when squeezed and by −1 meV when stretched, so its dE/d ln V is −0.11 eV and its dE/dP is 1.1 meV per GPa.", "A slope of under 1 eV in the volume is within the method's error, so even its sign is unsure.", "The remaining notes are on the crystal's structure and ground state.", "Learned potentials relaxed some other structures of this formula and put them higher, and DFT didn't calculate them, so one may still be lower."]}, "run_times": {"this_property": ["r²SCAN relaxation in a fixed cell, 3 runs (12 atoms, 250 k-points): from 9 s (4 steps) to 13 s (3 steps) on 16 vCPUs (AMD EPYC), summing to 31 s.", "r²SCAN single point with band energies, 3 runs (12 atoms, 5×5×5 k-mesh, bands at 35 k-points): 46 to 47 s each on 4 vCPUs (Intel Xeon), summing to 2.3 min.", "Together these used 18 vCPU-minutes."]}}